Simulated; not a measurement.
{"formula": "Zr5Bi4", "space_group": "I4/m", "property": "electric field gradients and quadrupole couplings", "method": {"name": "r²SCAN+rVV10", "program": "dft", "known_error": "In our tests on 74 crystals, none a known magnet or with a U, 83 quadrupole couplings lay typically 10% from the measured ones, but small ones can be far off, and in four salts with nearly degenerate d orbitals Fe's Mössbauer splittings were mostly 1.6 to 3 times too large."}, "notes": ["The gradients are for atoms at rest. Vzz is the tensor's principal value of largest size. A coupling is the size of eQVzz/h, for the isotope's tabulated quadrupole moment Q (Stone, IAEA, INDC(NDS)-0833, 2021, and for Bi arXiv:2503.19488). A site's number counts its element's sites in the structure's order. The gradients are calculated with harder PAW data than usual, which can change the gradients at elements other than Bi by about a tenth.", "Spin–orbit coupling is left out, which can move the gradients at and beside Bi. In our tests it moved some heavy elements' by next to nothing, and Bi's in Bi₂Se₃ by over half.", "The gradients are those of the magnetic state, whose order, uneven filling of the orbitals or slight distortion can give a site a gradient or an asymmetry that the structure's symmetry forbids. Where it makes a site's atoms differ, the largest is given. An NQR line leaves out the hyperfine field of that order, which would split it."], "caution": "Some of these results are doubtful; see the notes after them.", "values": {"sites": {"Zr1": {"Vzz_1e21_V_per_m2": -5.54, "asymmetry": 0.0, "isotope": "91Zr", "quadrupole_coupling_size_MHz": 23.6, "highest_NQR_line_MHz": 7.08}, "Zr2": {"Vzz_1e21_V_per_m2": -3.28, "asymmetry": 0.26, "isotope": "91Zr", "quadrupole_coupling_size_MHz": 14.0, "highest_NQR_line_MHz": 4.13}, "Bi": {"Vzz_1e21_V_per_m2": -22.4, "asymmetry": 0.5, "Vzz_axis": "at right angles to c (towards a neighbouring Zr)", "isotope": "209Bi", "quadrupole_coupling_size_MHz": 228, "highest_NQR_line_MHz": 37.3}}}, "structure": {"cell": {"a": 11.08, "c": 3.954}, "sites": [["Zr", "2a", 0, 0, 0], ["Zr", "8h", 0.3112, 0.3723, 0], ["Bi", "8h", 0.0531, 0.2853, 0]], "relaxed_in": "r²SCAN+rVV10", "starting_structure": "a calculated one from the Alexandria database"}, "ground_state": {"method": "r²SCAN+rVV10", "program": "dft", "energy_above_hull_meV_per_atom": 89, "magnetic_order": "ferromagnetic"}, "notes_on_the_results": {"notes": ["By Löwdin's projections, Bi's p orbital along the axis of Vzz holds 1.27 electrons, and the two across it 1.17 each on average. These counts move charge from anions to cations, so they compare only between sites with like neighbours, and to about 0.03 electron. In our tests an imbalance of under 0.2 electron followed the gradient poorly.", "At Zr1 and Zr2, a coarser mesh of k-points may change the gradient by up to a quarter, or by 0.04 × 10²¹ V/m² where it is small.", "The remaining notes are on the crystal's structure and ground state.", "Another structure of this formula, one built by analogy in space group P6_3/mcm, lies 29 meV per atom below the crystal.", "DFT often gives a metal weak moments that the real one lacks, so this one's may not be real."]}, "run_times": {"this_property": ["r²SCAN+rVV10 single point with electric field gradients, 2 runs (9 atoms, spin-polarised, 800 eV cutoff): 2.8 min (768 k-points) and 5.6 min (2,187 k-points) on 16 vCPUs (AMD EPYC).", "r²SCAN+rVV10 single point (9 atoms, 648 k-points, spin-polarised): 68 s on 16 vCPUs (AMD EPYC).", "Together these used 2.5 vCPU-hours."]}}